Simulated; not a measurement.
{"formula": "Y6Sb2PTe3", "space_group": "C2/m", "property": "optical response and colour of a metal", "method": {"name": "r²SCAN+rVV10", "program": "dft", "known_error": "In our tests on 21 metals, its reflectance near 633 nm missed the measured one by 4 percentage points in the median, but by 19 to 28 in copper, TiN and AuAl₂, and in an earlier test by 38 in VN."}, "notes": ["The spectrum is that of independent particles, without local fields or spin–orbit coupling. The free electrons' damping isn't calculated, but taken as 0.1 eV. The transitions between bands are smeared by 0.1 eV, and their lifetimes, which would smooth peaks and dips, are left out.", "A reflectance is a flat surface's at normal incidence, and the colour is that of its mirror reflection in daylight. They and ε are means over polarisations. The film is free-standing and has that mean ε, and the sunlight is AM1.5G. The sphere is far smaller than the wavelength, and a value for a range is a mean over photon energy.", "The lowest plasmon is taken as the first energy at which ε₁ rises through zero with an ε₂ under 2, or under 5 if that zero is sharp. The strongest peak of energy loss can lie far higher."], "structure": {"cell": {"a": 18.859, "b": 4.263, "c": 8.669, "beta": 103.81}, "sites": [["Y", "4i", 0.1501, 0, 0.0795], ["Y", "4i", 0.1668, 0, 0.5763], ["Y", "4i", 0.4995, 0, 0.784], ["Sb", "4i", 0.3335, 0, 0.6681], ["P", "2a", 0, 0, 0], ["Te", "2c", 0, 0, 0.5], ["Te", "4i", 0.3294, 0, 0.1641]], "relaxed_in": "r²SCAN+rVV10", "starting_structure": "a calculated one from the Alexandria database"}, "values": {"unscreened_plasma_energy_of_free_electrons_eV": 2.61, "least_unscreened_plasma_energy_over_polarisations_eV": 2.23, "polarisation_of_plasmon_and_onset": "in the direction in which the crystal conducts best", "lowest_plasmon_eV": 1.42, "interband_onset_eV": null, "width_of_clear_window_above_plasmon_eV": 0.0, "reflectance_percent": {"450 nm": 32, "550 nm": 29, "633 nm": 26, "650 nm": 25}, "permittivity_at_633_nm": {"ε1": 6.5, "ε2": 5.0}, "interband_ε2": {"0.5 eV": 36, "0.75 eV": 21, "1 eV": 12, "1.25 eV": 5.8, "1.5 eV": 3.3, "2 eV": 5.1, "3 eV": 7.6, "5 eV": 10}, "colour_CIELAB": {"L*": 60, "a*": -2, "b*": -5, "C*": 5}, "sunlight_absorbed_by_an_opaque_piece_percent": 61, "daylight_through_a_10_nm_film_percent": 53, "width_of_hyperbolic_range_eV": 0.0, "absorption_of_a_small_sphere_in_water_um2_per_um3": {"400 to 700 nm": 11, "700 to 1350 nm": 14}, "mean_interband_ε2_from_800_to_2500_nm": 14}, "ground_state": {"method": "r²SCAN+rVV10", "program": "dft", "energy_above_hull_meV_per_atom": 14, "magnetic_order": "none"}, "notes_on_the_results": {"notes": ["The free electrons' plasma energy is 2.61 eV (3.2 along b, 2.3 at 29° from a and 2.2 at 15° from c). The plasmon is given for light polarised in the direction in which the crystal conducts best. With the transitions between bands, the lowest plasmon lies at 1.42 eV, where that polarisation's ε₁ rises through zero and ε₂, with the free electrons' part, is 2.4. With such a loss a zero counts only if its width is under a fifth of its energy, and this one's width is 0.23 eV, which depends on the assumed damping.", "Up to 8 eV, the mean ε₂ of the transitions between bands has a local peak of 10 at 4.7 eV. For light polarised in the direction in which the crystal conducts best, the ε₂ of the transitions between bands is already over 1 at 0.3 eV, the lowest energy that is looked at, so no onset is given. It is over 1 at the plasmon, so no clear window, in which it would stay under 1, opens there.", "At 633 nm, depending on the polarisation, the reflectance runs from 24 to 28%, a contrast of 5 points by the unrounded values.", "Between 0.5 and 5 eV, a small sphere of it in water absorbs with its most prominent peak at 1.32 eV, where its cross-section for each volume is 32 μm² per μm³ and ε is −2.4 + 2.7i for the polarisation that absorbs most. By 5 eV that cross-section has risen further, to 41. The sphere's plasmon needs ε₁ near −3.5 and a small ε₂.", "From 0.49 eV to 1.07 eV, ε₁ is negative for one polarisation and positive for another, and that is the widest of several such stretches. But to count as hyperbolic it has to be larger in size than ε₂ in both, and no such range is 0.05 eV wide. Within that stretch it comes nearest at 0.60 eV, where ε is −47 + 26i along b and 12 + 26i at 4° from a."]}, "run_times": {"this_property": ["r²SCAN+rVV10 single point with independent-particle optics (12 atoms, 200 k-points, 100-point k-mesh for the optics, 198 bands, k·p interpolation between the k-points): 76 s on 16 vCPUs (AMD EPYC)."]}}